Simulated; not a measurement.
{"formula": "Cr3B4", "space_group": "Immm", "property": "altermagnetism and spin splitting", "method": {"name": "r²SCAN", "program": "dft", "known_error": "Its classing of a given order agreed with a second analysis for all 137 antiferromagnets in our tests, so it is as sure as the calculated order and structure."}, "notes": ["The remaining notes are on the crystal's structure and ground state.", "r²SCAN puts the magnetic metals Cr, Fe and Co too low in energy beside many of their compounds, so one that has been made can seem unstable, most of all where that element is among its competing phases.", "r²SCAN can give a metal moments that are too large, or that the real one lacks, and can choose the wrong order."], "caution": "The crystal's structure or ground state is in some doubt; see the notes after the results.", "structure": {"cell": {"a": 2.913, "b": 3.066, "c": 12.849}, "sites": [["Cr", "2a", 0, 0, 0], ["Cr", "4j", 0.5, 0, 0.1853], ["B", "4i", 0, 0, 0.4337], ["B", "4j", 0.5, 0, 0.3592]], "relaxed_in": "r²SCAN", "starting_structure": "a measured one from the Crystallography Open Database"}, "values": {"is_altermagnet": false, "largest_spin_moment_within_a_sphere_μB": 1.48}, "ground_state": {"method": "r²SCAN", "program": "dft", "energy_above_hull_meV_per_atom": 11, "magnetic_order": "antiferromagnetic"}, "notes_on_the_results": {"notes": ["In the calculated order, spins are opposed in half of the Cr2–Cr2 pairs at 2.69 Å and in half of the Cr1–Cr2 pairs at 2.79 Å. An element's sites are numbered as they come in the structure. The real crystal's pattern can be another.", "It isn't an altermagnet, since a translation takes one spin's atoms to the other's, which makes the two spins' bands the same at every k-point. None of the orders that were searched is one.", "The remaining notes are on the crystal's structure and ground state.", "In its magnetic order, a distortion strains the crystal by up to 0.5%, which is averaged out in the structure that is given."]}}